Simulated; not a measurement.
{"material": "amorphous Ni₆₁Ta₂₉Si₁₀", "nominal_atomic_percent": {"Ni": 61.0, "Si": 10.0, "Ta": 29.0}, "how_its_cells_were_made": "The learned potential PET-MAD-S 1.6 cooled 6 melts of about 100 atoms (starting temperature 2200 to 2700 K) at 25 to 30 K/ps, with its pressure corrected to DFT's, to 45% of their starting temperature, and then to 300 K in a few ps. VASP, in r²SCAN at one k-point, without spin, then relaxed each glass's atoms and volume at 0 K. So fast a quench leaves more disorder than a real glass has, and the composition may really crystallise or unmix.", "cell": "Number 2 of 6. One cell's values scatter about the glass's.", "atoms_in_the_cell": {"Ni": 62, "Si": 10, "Ta": 30}, "structure": {"method": "A learned potential's quench, relaxed in r²SCAN by VASP.", "cubic_cell_side_angstrom": 10.934, "positions_angstrom": {"Ni": [[4.43, 1.54, 3.86], [6.2, 3.84, 8.09], [5.6, 8.84, 2.72], [10.3, 8.49, 9.03], [10.06, 0.38, 0.97], [2.05, 1.15, 9.86], [4.15, 2.14, 8.15], [0.26, 6.96, 2.49], [0.97, 4.79, 7.04], [4.03, 7.77, 4.35], [2.58, 4.1, 5.28], [9.64, 8.69, 0.49], [6.4, 6.71, 9.38], [9.73, 4.28, 10.18], [4.33, 3.88, 3.37], [6.98, 4.97, 5.62], [1.13, 7.79, 10.49], [8.38, 1.03, 2.7], [2.71, 9.72, 10.79], [2.79, 4.61, 1.45], [2.66, 7.23, 1.26], [1.9, 10.47, 6.32], [1.69, 10.61, 3.66], [10.15, 7.91, 4.52], [9.88, 1.33, 7.21], [8.2, 7.29, 5.8], [0.57, 5.75, 4.82], [7.96, 9.46, 4.24], [8.86, 3.18, 3.97], [4.02, 7.84, 8.78], [10.9, 1.74, 3.07], [4.76, 6.29, 2.35], [8.81, 7.91, 2.58], [6.02, 0.46, 5.7], [9.26, 5.61, 1.27], [6.15, 10.89, 10.42], [6.66, 2.4, 4.19], [0.96, 2.87, 0.79], [3.86, 8.94, 6.55], [1.01, 9.13, 1.67], [2.18, 1.66, 4.82], [4.61, 5.46, 8.2], [2.35, 5.99, 9.03], [10.87, 6.04, 9.0], [5.11, 4.19, 1.02], [3.96, 10.2, 4.39], [7.92, 2.91, 6.51], [4.48, 10.85, 1.82], [5.98, 9.31, 8.47], [0.24, 4.42, 2.68], [8.82, 6.67, 10.09], [3.6, 2.33, 1.56], [8.19, 2.65, 8.95], [4.71, 5.56, 5.03], [8.2, 8.02, 8.04], [1.08, 3.84, 9.31], [8.04, 1.41, 0.07], [0.51, 10.77, 8.34], [5.77, 2.46, 10.07], [5.87, 9.05, 5.3], [10.1, 3.6, 7.84], [9.34, 4.9, 5.95]], "Si": [[0.21, 0.62, 5.25], [3.17, 9.05, 2.51], [3.0, 4.08, 7.61], [0.37, 10.07, 10.46], [4.14, 0.88, 10.76], [6.21, 0.02, 3.49], [2.05, 3.09, 3.11], [3.8, 0.8, 6.16], [7.45, 9.79, 6.75], [7.5, 8.6, 10.12]], "Ta": [[0.05, 3.25, 5.24], [3.71, 10.49, 8.5], [1.84, 0.59, 1.47], [10.46, 1.9, 9.75], [2.89, 6.51, 6.45], [7.26, 4.4, 10.67], [9.17, 5.71, 3.7], [6.82, 4.47, 2.76], [6.16, 1.93, 1.61], [9.3, 3.09, 1.49], [3.34, 3.44, 10.14], [6.54, 7.0, 4.01], [1.55, 8.45, 4.88], [7.62, 9.97, 1.39], [4.98, 8.71, 0.2], [1.53, 1.93, 7.41], [4.3, 6.09, 10.65], [8.21, 5.33, 8.04], [2.51, 5.99, 3.46], [8.52, 0.91, 5.2], [10.2, 10.02, 3.21], [10.62, 6.93, 6.82], [0.78, 5.55, 0.4], [7.06, 6.93, 1.12], [10.0, 9.58, 6.47], [1.65, 8.52, 8.07], [6.48, 1.15, 8.04], [8.75, 10.59, 9.14], [5.05, 3.18, 5.87], [5.88, 7.15, 6.91]]}}, "density": {"method": "The volume that VASP's r²SCAN gave after the learned potential's quench.", "known_error": "Against 31 measured amorphous metals it was 3% high on average, and its root-mean-square error in a change was 9%.", "g_per_cm3": 11.9}, "resistivity": {"method": "Calculated by the Kubo–Greenwood formula, in r²SCAN without spin, by our plane-wave PAW DFT code, at 500 eV on a shifted 3×3×3 mesh. The formula's delta function is broadened to a half-width of 0.1 eV at 1/e of its height. The conductivity is averaged over the axes. The structure is VASP's relaxed one, with no thermal motion, so the temperature enters only by the Fermi function. Spin–orbit coupling, localisation beyond the cell, and a real sample's impurities, voids and surfaces are left out.", "known_error": "It narrowly missed our bar on 93 measured amorphous metals with under 40% of Mn, Fe and Co. It was about 10% low on average, and the root-mean-square error of the logarithm was 26% (32% among films), against 53% for one constant. By a split made afterwards, the 71 that are based on transition metals give 21% against 28%, with 83% of clearly different pairs in the right order, where our bar is 85%. All ten that measure over 300 µΩ cm came out at 0.4 to 0.7 of that. Only one of the 93 held nitrogen, and none was a boride or phosphide of an early transition metal.", "cautions": ["Some of these results are doubtful; see the notes after them."], "at_300_k_microohm_cm": 192.0, "at_other_broadenings_microohm_cm": {"0.05 eV": 201.0, "0.2 eV": 180.0, "0.4 eV": 173.0}, "notes_on_the_results": {"cautions": ["In this cell, the program found no broadening at which the conductivity is level at 300 K.", "Among the checked alloys that were calculated at 100 to 200 µΩ cm, one constant did as well as this method (22%), so a small difference from another such alloy may not be real."]}}, "density_of_states": {"method": "Our sums over the same levels, in r²SCAN without spin, by our plane-wave PAW DFT code, each broadened by exp(−x²/s²) with s = 0.15 eV, and counting both spins.", "known_error": "It wasn't checked against measurements. A measured Sommerfeld coefficient is larger than the bare one, by the electrons' coupling to vibrations and spins.", "at_the_fermi_level_per_ev_and_atom": 0.68}, "run_times": ["r²SCAN ground state and Kubo–Greenwood sums in our DFT code (102 atoms): 293 s on 16 vCPUs (AMD EPYC)."]}